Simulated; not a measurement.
{"film": "amorphous In–Ga–Zn oxide (In:Ga:Zn = 1:1:4)", "defect": "one H in an oxygen vacancy", "method": "Plane-wave PAW DFT in VASP 6.6.1, with the potentials In_d, Ga_d_GW, Zn, O and H, at 450 eV, in a periodic amorphous cell of about 72 metal atoms, made self-consistent at the one k-point (¼, ¼, ¼). Each run begins with a rough one in PBEsol, which in a charged cell gives a BRMIX warning, as it starts from neutral atoms. Every run is a single point at a structure that r²SCAN relaxed in our DFT code, in a cell that a learned potential had quenched. A defect's structure is a minimum from a search about one site. It needn't be the lowest there, nor its charge the stable one. The cell has one defect for about 100 O, and a uniform background cancels any charge. Its O are matched to the perfect film's by the least movement, which also names any vacant site, and a distance from the defect is from the nearest of that site and its H. r²SCAN and LAK are meta-GGAs, and HSE06 is a screened hybrid. A quadrupole coupling, as NMR sees it, is C_Q = eQV_zz/h, where V_zz is the largest principal value in size of the electric field gradient at the nucleus, with the atoms at rest and no spin. η is that tensor's asymmetry, from 0 to 1, and near 1 the sign of C_Q means little. Q is 2.85783 for ²H, −25.58 for ¹⁷O, 772 for ¹¹⁵In, 107 for ⁷¹Ga and 122 for ⁶⁷Zn, in mb (Pyykkö, Mol. Phys. 116, 1328, 2018), the last good to 8%. The cores are frozen, so their polarisation is left out. The atoms described are any H, any hydroxyl's O, the nearest metal to any H on metal and, where electrons are trapped, the nearby metal or pair of metals whose spheres gain most s electrons in r²SCAN. Beside an H, those must also match the metals that hold the electrons in our DFT code. If that leaves no O or no metal, the most changed one is added, which is that within 4 Å whose 1s level the defect moves most, up or down. In, Ga and Zn count as bonded to O within 2.65, 2.35 and 2.5 Å, and to H within 2.45, 2.2 and 2.25, and H to O within 1.3.", "film's_making": "The film is modelled by 6 cubic, periodic and stoichiometric cells of 156 atoms, with no surface and no hydrogen of their own. A learned potential cooled each from a melt, at 10 K/ps from 1,900 to 700 K, at no pressure. 2 more of this film's cells were dropped for beginning to crystallise. r²SCAN relaxed the cells to zero pressure, though a cube keeps a shear stress of about 1 GPa, and aged them: it put a vacancy (neutral, and +2) or a proton at each O, or a hydride beside each metal atom, relaxed, undid that and relaxed again, and kept any form that was over 0.04 eV lower with no O–O or metal–metal bond. A wider search can still find lower ones. A sputtered or ALD film isn't made so, and its structure may differ.", "known_errors": "Against PySCF's r²SCAN with all electrons in 11 small molecules, the gradients at In, Ga and Zn were on average 10 to 12% too small with the usual potentials, and 2 to 4% with semicore ones, which free the next s and p shells. With either they were about 4% too small at O, and 3% too large at H. In four cells of amorphous InGaZnO₄, semicore potentials raised In's by 10%, Ga's by 9% and Zn's by 4%. No value here is corrected for that. In five defects' cells with the usual potentials, a cutoff of 600 eV or four k-points moved an element's in r²SCAN by under 1% on average. No larger cell was tried, and no second code has repeated a film.", "lab_check": "Against seven measured couplings of Zn, Ga and O in crystalline oxides and hydroxides, r²SCAN's median miss was 20%, which misses our bar of 15%, LAK's 20% and HSE06's 18%. r²SCAN's were 20 to 26% too small at three Ga, 43% at the one Zn, and up to 17% too large at three O. With semicore potentials, which we tried afterwards, its median miss was 18%. We found none at In or H, or in a film.", "series": "Quadrupole couplings: single H atoms in oxygen vacancies in amorphous In–Ga–Zn oxide (In:Ga:Zn = 1:1:4)", "cell": {"name": "cell 5, site 98", "atoms_with_no_defect": "In12 Ga12 Zn48 O84", "side_Å": 12.55, "film's_density_g/cm³": 5.7}, "charge": "−1", "hydrogen_is": "H on metal", "metals_about_the_vacant_site_in_the_perfect_film": "InZn3", "atoms_within_4_Å_of_the_defect_or_described_below,_by_their_numbers_in_this_cell,_xyz_in_Å": "the vacant site: 0.10 -0.24 0.09; H 155: 0.00 0.00 0.00; Zn 30: -0.92 -1.08 -1.04; Zn 46: 0.84 1.11 -1.06; Zn 51: -1.25 -0.09 1.56; In 7: 1.21 -2.29 0.84; O 105: -0.05 -1.49 2.36; O 75: -0.30 -2.88 -0.46; O 131: 2.26 1.76 0.04; O 89: -2.51 -0.07 -1.42; O 94: -0.48 1.80 -2.29; O 150: -0.16 -1.38 -2.91; O 82: 2.25 0.44 -2.32; O 141: 2.82 -1.24 1.64; O 125: 2.53 -2.20 -0.96; O 149: 0.87 1.60 2.82; O 116: -1.96 1.43 2.36; Zn 29: 0.85 -0.15 3.59; Ga 21: 2.40 2.00 1.88; In 11: -2.88 2.00 -1.39; In 0: 1.97 -1.56 -2.92; Zn 57: -0.66 0.49 -3.78; In 9: -3.40 -1.48 1.25", "about_this_form": ["In r²SCAN this form's highest filled level lies over the conduction edge or within 0.3 eV of it, so in a larger cell the band may take its electrons.", "Its H is bonded as at charge +1, and metals nearby trap the two further electrons. Except in Ga-rich films with no In, such forms nearly always lie over their site's form at +1 in HSE06, even with the Fermi level at the conduction edge.", "The film doesn't go back once this defect is undone, so its changes include a lasting rearrangement."], "nuclei": [{"nucleus": "²H of atom 155", "is": "an H on metal", "neighbours_(and_how_many_O_each_metal_has)": "Zn at 1.75 Å (3 O), Zn at 1.76 Å (3 O), Zn at 2.00 Å (2 O); nearest O at 2.79 and 2.86 Å", "C_Q_MHz": {"r²SCAN": -0.032, "LAK": -0.033, "HSE06": -0.034}, "η": {"r²SCAN": 0.74, "LAK": 0.75, "HSE06": 0.74}}, {"nucleus": "¹⁷O of atom 116", "is": "the most changed O within 4 Å", "neighbours_(and_how_many_O_each_metal_has)": "Zn at 1.86 Å (2 O), Zn at 1.94 Å (4 O), In at 2.06 Å (5 O)", "from_the_defect_Å": 3.39, "in_the_perfect_film": "Zn at 1.92 Å (4 O), In at 2.10 Å (4 O), In at 2.14 Å (5 O), Zn at 2.27 Å (5 O)", "moved_from_there_Å": 0.38, "in_the_perfect_film_in_r²SCAN": {"C_Q_MHz": 2.89, "η": 0.94}, "C_Q_MHz": {"r²SCAN": 4.46, "LAK": 3.92, "HSE06": 4.71}, "η": {"r²SCAN": 0.67, "LAK": 0.76, "HSE06": 0.7}}, {"nucleus": "⁶⁷Zn of atom 46", "is": "the nearest metal to an H on metal", "neighbours": "O at 1.91, 1.93 and 2.00 Å; H at 1.75 Å; nearest metal Zn at 2.82 Å", "from_the_defect_Å": 1.75, "in_the_perfect_film": "O at 1.91, 1.93, 1.94 and 2.00 Å; nearest metal Zn at 3.01 Å", "moved_from_there_Å": 0.02, "in_the_perfect_film_in_r²SCAN": {"C_Q_MHz": 20.5, "η": 0.75}, "C_Q_MHz": {"r²SCAN": -25.8, "LAK": -25.9, "HSE06": -26.9}, "η": {"r²SCAN": 0.65, "LAK": 0.66, "HSE06": 0.62}}, {"nucleus": "¹¹⁵In of atom 9", "is": "a metal with a share of the trapped electrons", "neighbours": "O at 2.12, 2.19 and 2.23 Å; nearest metal Zn at 2.57 Å", "from_the_defect_Å": 3.89, "in_the_perfect_film": "O at 2.03, 2.05, 2.09 and 2.10 Å; nearest metal Zn at 2.99 Å", "moved_from_there_Å": 3.34, "s_electrons_gained_in_r²SCAN": 0.17, "in_the_perfect_film_in_r²SCAN": {"C_Q_MHz": -183, "η": 0.51}, "C_Q_MHz": {"r²SCAN": 222, "LAK": -240, "HSE06": -240}, "η": {"r²SCAN": 0.97, "LAK": 0.93, "HSE06": 0.96}}, {"nucleus": "⁶⁷Zn of atom 51", "is": "a metal with a share of the trapped electrons", "neighbours": "O at 1.86 and 2.01 Å; H at 2.00 Å; nearest metal In at 2.57 Å", "from_the_defect_Å": 2.0, "in_the_perfect_film": "O at 1.87, 1.92, 2.06 and 2.11 Å; nearest metal Zn at 2.64 Å", "moved_from_there_Å": 0.73, "s_electrons_gained_in_r²SCAN": 0.06, "in_the_perfect_film_in_r²SCAN": {"C_Q_MHz": -29.3, "η": 0.3}, "C_Q_MHz": {"r²SCAN": -29.1, "LAK": -29.0, "HSE06": -30.2}, "η": {"r²SCAN": 0.71, "LAK": 0.78, "HSE06": 0.77}}], "other_atoms_within_4_Å": {"columns": "the atom (and its neighbours), its distance from the defect in Å, C_Q in MHz in the perfect film in r²SCAN, the same here in r²SCAN, LAK and HSE06, and η here in r²SCAN", "rows": ["Zn 30 (3 O and 1 H, was 4 O) 1.74 27.5 -24.2 -24.5 -25.0 0.64", "In 7 (5 O, was 6 O) 2.45 -165 -234 -232 -247 0.82", "O 105 (InZn3) 2.60 -3.03 -2.01 -1.95 2.05 0.91", "O 75 (InZn3) 2.73 3.45 3.88 3.64 4.03 0.28", "O 131 (InGaZn) 2.86 4.81 4.65 4.29 4.87 0.41", "O 89 (InZn2, was InZn3) 2.88 -3.96 5.32 5.08 5.61 0.92", "O 94 (InZn3) 2.95 -1.38 1.65 -1.69 1.65 0.93", "O 150 (InGaZn2) 3.22 3.77 2.89 2.79 3.03 0.75", "O 82 (In2Zn2) 3.26 -1.78 -1.91 -1.73 -2.09 0.50", "O 141 (InGaZn) 3.28 3.62 3.96 3.69 4.10 0.27", "O 125 (In2Ga) 3.29 -3.86 3.85 3.65 4.05 0.87", "O 149 (GaZn2, was GaZn3) 3.36 -2.91 4.59 4.21 4.79 0.40", "Zn 29 (4 O) 3.58 -15.8 19.4 19.8 19.7 0.83", "Ga 21 (4 O) 3.65 -10.5 9.1 9.2 9.5 0.65", "In 11 (6 O) 3.77 204 247 245 261 0.31", "In 0 (5 O) 3.78 161 -152 -150 -159 0.85", "Zn 57 (4 O) 3.87 -29.0 -24.8 -25.1 -25.9 0.57"]}, "run_times": ["r²SCAN ground state, with core levels and field gradients, in VASP, 2 runs (156 atoms): 602 to 658 s each on 16 vCPUs (AMD EPYC, Intel Xeon).", "LAK ground state, with core levels and field gradients, in VASP (156 atoms): 673 s on 16 vCPUs (AMD EPYC).", "HSE06 ground state, with core levels and field gradients, in VASP (156 atoms): 2,723 s on 16 vCPUs (AMD EPYC)."]}